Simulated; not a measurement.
{"formula": "La2Bi2Ti3O12", "space_group": "Fmm2", "property": "piezoelectric response", "method": {"name": "r²SCAN, from the Berry phases and stresses of strained cells, the Born charges and the vibrations at Γ, at 0 K", "program": "dft", "known_error": "In our tests of r²SCAN on three crystals like wurtzite, d₃₃ was 2 to 20% from the measured one, and a soft crystal's coefficients, or those whose electrons' and atoms' parts largely cancel, can be much further off."}, "notes": ["The coefficients are the independent ones of one domain, in Voigt's notation, with x along a and y in the plane of a and b. e is for a held strain, and d for a free crystal. Both change sign in the inverted crystal.", "The values leave out spin–orbit coupling."], "caution": "Some of these results are doubtful; see the notes after them.", "values": {"largest_longitudinal_e_C_per_m2": 5.63, "largest_longitudinal_d_pC_per_N": 28.6, "largest_shear_d_pC_per_N": null, "size_of_hydrostatic_d_pC_per_N": 26.0, "largest_longitudinal_g_mV_m_per_N": 20.0, "largest_thickness_coupling_k2_percent": 10.4, "largest_shear_thickness_coupling_k2_percent": null, "largest_clamped_film_e31f_C_per_m2": null, "largest_harvesting_figure_GPa": null, "e_C_per_m2": {"e15": 4.53, "e24": -0.33, "e31": 3.05, "e32": 1.63, "e33": 3.82}, "d_pC_per_N": null, "elastic_constants_GPa": {"C11": 250, "C12": 62.2, "C13": 41.2, "C22": 136, "C23": 52.2, "C33": 229, "C44": 74.2, "C55": 80.7, "C66": 47.9}}, "structure": {"cell": {"a": 5.429, "b": 33.075, "c": 5.439}, "sites": [["La", "8c", 0, 0.0651, 0], ["Bi", "8c", 0, 0.2115, 0.0832], ["Ti", "4a", 0, 0, 0.4989], ["Ti", "8c", 0, 0.1274, 0.5019], ["O", "8b", 0.25, 0.25, 0.2968], ["O", "8c", 0, 0.0583, 0.4973], ["O", "8c", 0, 0.181, 0.4877], ["O", "8d", 0.2509, 0, 0.7464], ["O", "16e", 0.2497, 0.115, 0.2479]], "relaxed_in": "r²SCAN", "starting_structure": "a calculated one from the Alexandria database"}, "ground_state": {"method": "r²SCAN", "program": "dft", "energy_above_hull_meV_per_atom": 0, "magnetic_order": "none"}, "notes_on_the_results": {"notes": ["Strain coefficients, for a free crystal, as calculated but too unsure to count: d₁₅ = 56.1, d₂₄ = −4.4, d₃₁ = 9.3, d₃₂ = 2.1 and d₃₃ = 14.5 pC/N.", "The longitudinal e is largest in size along (x, y, z) = (0.72, 0.00, 0.70), at +5.63 C/m². Of that, −0.02 comes from the electrons with the atoms held, and +5.65 from the atoms' shifts.", "A plate's most nearly longitudinal thickness vibration has a coupling k² of up to 10.4%, with the plate's normal along (x, y, z) = (0.67, 0.00, 0.75). Along it, the static permittivity with the cell held is 138, and the stiffness against stretching is 220 GPa. A shear thickness vibration's k² is too unsure to count as a result, since a small error in the forces would change it by more than a quarter.", "A clamped film's transverse coefficient e₃₁,f is too unsure to count as a result, since a small error in the forces would change it by more than a quarter.", "The strain coefficients d are too unsure to count one by one, since together they would change by more than a quarter with C₁₁, C₂₂, … C₆₆ each 1 GPa stiffer and the vibrations stiffer by their likely error. Most of that change comes from the vibrations, the lowest of which is at 22 cm⁻¹. So stiffened, the largest shear coefficient would be 40.1 pC/N. The largest longitudinal d is less sensitive, and is 28.6 pC/N in size, with the field along (x, y, z) = (0.75, 0.00, 0.66). A plate's largest voltage coefficient g is less sensitive, and is 20.0 mV m/N in size, with the field along (x, y, z) = (0.68, 0.00, 0.73). The hydrostatic coefficient, which is the polarisation that an equal pressure on all sides gives, is less sensitive, and is 26.0 pC/N in size. The least principal strain coefficient for a field along the polar axis is too unsure to count as a result, since a small error in the forces would change it by more than a quarter.", "Those oversensitive figures came out as follows: the shear k² 15.0%, e₃₁,f 2.94 C/m², e₃₁,f²/ε 6.1 GPa, the largest shear coefficient 56.1 pC/N and the least principal strain coefficient 2.1 pC/N.", "The remaining notes are on the crystal's structure and ground state.", "Without spin–orbit coupling, a wide gap in r²SCAN of an oxide of Bi is typically within about 10% of the measured edge of absorption."]}, "run_times": {"this_property": ["r²SCAN DFPT Γ-point phonons, permittivity and Born charges with their ground state (19 atoms, 60 k-points, further k-points of its own for the field's response): 89 s on 16 vCPUs (Intel Xeon).", "r²SCAN DFPT Γ-point phonons with their ground state (19 atoms, 240 k-points): 2.5 min on 16 vCPUs (Intel Xeon).", "r²SCAN single point with Berry-phase polarisation, 7 runs (19 atoms, 7×7×7 k-mesh): 15 to 43 s each on 16 vCPUs, summing to 3.6 min.", "Together these used 2.0 vCPU-hours."]}}